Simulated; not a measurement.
{"formula": "VCrP2", "space_group": "Pmc2_1", "property": "magnetic ground state among collinear orders", "method": {"name": "r²SCAN", "program": "dft", "known_error": "On metals of V to Ni other than oxides and halides in our tests, it told rightly whether a magnet has a net moment or is an antiferromagnet in 82 of 96, made strong magnets' net moments 14% too large on average, and gave moments to 13 of 22 that have no magnetic order. Its competing phases and elements may have used any of our builds. Put on one zero, their energies agreed within 0.13 meV per atom in nine of ten, but about one magnetic run in fifty ended in another state."}, "notes": ["The moments are spins alone, and a site's is that within a sphere whose radius is about 0.4 of its atom's shortest bond.", "A label such as P1 counts that element's sites, in the structure's order.", "r²SCAN puts the magnetic metals Cr, Fe and Co too low in energy beside many of their compounds, so one that has been made can seem unstable, most of all where that element is among its competing phases.", "Plain r²SCAN's moments in the antiferromagnetic metals that we tested were about right where the measured ones are large, but 1 to 2 μB too high where those are about 2 μB or less. Plain r²SCAN also gives moments, small or large, to many metals that have no magnetic order."], "caution": "Some of these results are doubtful; see the notes after them.", "values": {"magnetic_order": "antiferromagnetic", "kind_of_order_is_decided_in_this_method": true, "net_moment_μB_per_formula_unit": 0.0, "site_moments_μB": {"V": [1.27, -1.27], "Cr": [2.44, -2.44], "P1": [0.03, -0.03], "P2": [0.07, -0.07]}, "list_of_orders": [{"order": "the ground state's order (spins opposed in all of the Cr–Cr pairs at 2.81 Å, none of the V–V pairs at 2.84 Å and all of the Cr–V pairs at 3.02 Å)", "energy_meV_per_magnetic_atom": -184}, {"order": "spins opposed in all of the Cr–Cr pairs at 2.81 Å, all of the V–V pairs at 2.84 Å and all of the Cr–V pairs at 3.02 Å", "energy_meV_per_magnetic_atom": -114}, {"order": "Cr opposed to V (spins opposed in none of the Cr–Cr pairs at 2.81 Å, none of the V–V pairs at 2.84 Å and all of the Cr–V pairs at 3.02 Å)", "energy_meV_per_magnetic_atom": -87}, {"order": "parallel spins", "energy_meV_per_magnetic_atom": 0}]}, "structure": {"cell": {"a": 3.38, "b": 6.012, "c": 5.564}, "sites": [["V", "2a", 0, 0.0485, 0], ["Cr", "2b", 0.5, 0.4646, 0.0132], ["P", "2a", 0, 0.328, 0.3005], ["P", "2b", 0.5, 0.1721, 0.7179]], "relaxed_in": "r²SCAN", "starting_structure": "a calculated one from the Materials Project"}, "ground_state": {"method": "r²SCAN", "program": "dft", "energy_above_hull_meV_per_atom": 5}, "notes_on_the_results": {"notes": ["By their coarse meshes of k-points, the list's energies can be several meV off.", "Spins are opposed in all of the Cr–Cr pairs at 2.81 Å and in none of the V–V pairs at 2.84 Å.", "This is the lowest state found from 37 collinear starts. The list's distances and energies, per V or Cr atom, are from rougher runs with fewer k-points, on one structure close to the final one. With the two compared states relaxed and with the full k-points, this state lies 146 meV per V or Cr atom below parallel spins. The list leaves out further states, from −44 up.", "The ground state's bands, in r²SCAN, touch or overlap only slightly, and that functional can close a real gap."]}}